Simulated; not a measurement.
{"formula": "Ba2EuCl7", "space_group": "P2_1/c", "property": "Bader charges", "method": {"name": "r²SCAN+rVV10, with Bader's analysis of the density", "program": "our DFT code", "known_error": "In our tests on over 100 crystals, our DFT code's and VASP's mean charges of an element differed by 0.01 e in the median, and by about 0.3 e at most, in perchlorates, where our DFT code's match a calculation with all the electrons."}, "notes": ["A Bader charge is not an oxidation state: in a salt it's usually smaller, and in an alloy it also counts how the atoms share the space.", "Our own script averages the atoms' charges, and gives any maximum of the density on a bond between two like atoms of a non-metal or metalloid to those atoms.", "The remaining notes are on the crystal's structure and ground state.", "r²SCAN puts Eu's filled 4f levels too high, which narrows the gap of a compound of divalent Eu or closes it, and its volume can be 5% too small. It also binds trivalent Eu too weakly, by about 0.6 eV for each Eu atom beyond its usual error, in our test against measurement.", "Beside the open 4f shell of trivalent Ce, Eu or Yb, the gap in r²SCAN+rVV10 usually opens at the 4f levels, and was 4 to 8 times too narrow in our tests on five oxides.", "r²SCAN+rVV10 can choose the wrong magnetic order, or give one to a crystal that really has none."], "caution": "The crystal's structure or ground state is in some doubt; see the notes after the results.", "values": {"mean_charges_e": {"Ba": 1.63, "Eu": 2.01, "Cl": -0.75}, "mean_basin_volumes_Å3": {"Ba": 25.7, "Eu": 17.0, "Cl": 30.0}}, "structure": {"cell": {"a": 6.76, "b": 15.627, "c": 10.562, "beta": 90.84}, "sites": [["Ba", "4e", 0.2344, 0.062, 0.3254], ["Ba", "4e", 0.2332, 0.7217, 0.4483], ["Eu", "4e", 0.2881, 0.1251, 0.7859], ["Cl", "4e", 0.0102, 0.2419, 0.3059], ["Cl", "4e", 0.0106, 0.1036, 0.584], ["Cl", "4e", 0.2094, 0.5455, 0.2861], ["Cl", "4e", 0.2179, 0.1435, 0.0387], ["Cl", "4e", 0.3473, 0.57, 0.6215], ["Cl", "4e", 0.4936, 0.604, 0.9312], ["Cl", "4e", 0.4942, 0.7265, 0.2025]], "relaxed_in": "r²SCAN+rVV10", "starting_structure": "a measured one from the Crystallography Open Database"}, "ground_state": {"method": "r²SCAN+rVV10", "program": "our DFT code", "energy_above_hull_meV_per_atom": 21, "magnetic_order": "ferromagnetic", "kind_of_order_is_decided_in_this_method": false}, "notes_on_the_results": {"notes": ["The remaining notes are on the crystal's structure and ground state.", "Learned potentials relaxed some other structures of this formula and put them higher, and DFT didn't calculate them, so one may still be lower.", "Its Eu has a moment of about 6 μB, which marks it as trivalent, or nearly so. The real trivalent ion has no moment in its ground state, since its orbital moment, which is left out here, cancels its spin. r²SCAN+rVV10 also puts its one empty majority-spin 4f level at or just above the Fermi level, which closes any real gap or makes it far too narrow.", "The magnetic order is undecided, since the lowest states are too close to rank with confidence.", "The gap depends on the order: in r²SCAN+rVV10 and on the same k-points, another state, with opposed spins and no net moment, has a gap that is 0.07 eV wider."]}, "run_times": {"this_property": ["Our DFT code, r²SCAN+rVV10 single point with Bader charges (40 atoms, 48 k-points, spin-polarised): 6.7 min on 16 vCPUs (AMD EPYC)."]}}